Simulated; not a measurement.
{"formula": "Sr2MgAg4Sn3", "space_group": "P-4m2", "property": "Bader charges", "method": {"name": "r²SCAN, with Bader's analysis of the density", "program": "our DFT code", "known_error": "In our tests on over 100 crystals, our DFT code's and VASP's mean charges of an element differed by 0.01 e in the median, and by about 0.3 e at most, in perchlorates, where our DFT code's match a calculation with all the electrons."}, "notes": ["Sites are numbered by element in the order of the structure's list, and are given only where an element's atoms differ by 0.05 e or more.", "A Bader charge is not an oxidation state: in a salt it's usually smaller, and in an alloy it also counts how the atoms share the space.", "Our own script averages the atoms' charges, and gives any maximum of the density on a bond between two like atoms of a non-metal or metalloid to those atoms.", "Electrons between the atoms, as in an electride, count as an atom's unless the density has a maximum there.", "The values leave out spin–orbit coupling."], "structure": {"cell": {"a": 4.66, "c": 11.578}, "sites": [["Sr", "2g", 0, 0.5, 0.2616], ["Mg", "1a", 0, 0, 0], ["Ag", "1c", 0.5, 0.5, 0.5], ["Ag", "1d", 0, 0, 0.5], ["Ag", "2g", 0, 0.5, 0.8673], ["Sn", "1b", 0.5, 0.5, 0], ["Sn", "2g", 0, 0.5, 0.6336]], "relaxed_in": "r²SCAN", "starting_structure": "a calculated one from the Alexandria database"}, "values": {"mean_charges_e": {"Sr": 1.41, "Mg": 1.42, "Ag": -0.79, "Sn": -0.36}, "charges_of_unlike_sites_e": {"Ag1": -0.45, "Ag2": -0.43, "Ag3": -1.14, "Sn1": -0.51, "Sn2": -0.29}, "mean_basin_volumes_Å3": {"Sr": 20.9, "Mg": 8.7, "Ag": 27.6, "Sn": 30.1}}, "ground_state": {"method": "r²SCAN", "program": "our DFT code", "energy_above_hull_meV_per_atom": 42, "magnetic_order": "none"}, "run_times": {"this_property": ["Our DFT code, r²SCAN single point with Bader charges (10 atoms, 384 k-points): 51 s on 4 vCPUs (AMD EPYC)."]}}